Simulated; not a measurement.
{"formula": "Na2OsBr6", "space_group": "P2_1/c", "property": "refractive index and optical absorption", "method": {"name": "r²SCAN+rVV10 by independent particles, moved to HSE06's gap, without excitons, local fields, phonons or spin–orbit coupling", "program": "dft", "known_error": "We have no test on magnets, and in our tests on 54 other crystals with direct gaps over 1.2 eV, it missed the refractive index measured below the gap by 3% on average."}, "notes": ["Spin–orbit coupling, which is left out, may change the gap and this spectrum.", "The onsets share the error of HSE06's gap. In our one test on a magnet of a 4d or 5d metal HSE06's gap was about 2 eV wider than the measured one, and in 44 magnetic insulators of 3d metals it missed by 0.7 eV on average.", "The remaining notes are on the crystal's structure and ground state.", "Without a U, the gap in r²SCAN+rVV10 of a compound with moments on an open d shell can be several times too narrow.", "The magnetic orders were compared without spin–orbit coupling, which is strong on Os, and can change which is lowest.", "r²SCAN+rVV10 can choose the wrong magnetic order, or give one to a crystal that really has none."], "caution": "Some of these results are doubtful; see the notes after them.", "structure": {"cell": {"a": 6.8, "b": 7.118, "c": 11.806, "beta": 122.62}, "sites": [["Na", "4e", 0.3045, 0.1004, 0.7681], ["Os", "2a", 0, 0, 0], ["Br", "4e", 0.1163, 0.0207, 0.2399], ["Br", "4e", 0.2227, 0.7039, 0.0506], ["Br", "4e", 0.3551, 0.1879, 0.0571]], "relaxed_in": "r²SCAN+rVV10", "starting_structure": "a calculated one from the Alexandria database"}, "values": {"refractive_index_at_long_wavelengths": 2.25, "electronic_permittivity": 5.06, "refractive_index_at_589_nm": 2.21, "refractive_index_at_589_nm_by_polarisation": {"at 10° from a": 1.95, "along b": 2.32, "at 22° from c": 2.35}, "birefringence_at_long_wavelengths": 0.042, "birefringence_at_589_nm": 0.399, "abbe_number": null, "onset_of_direct_absorption_at_1_per_μm_eV": 1.55, "onset_above_band_gap_eV": 0.03, "onset_of_direct_absorption_at_10_per_μm_eV": 1.62, "direct_absorption_at_589_nm_per_μm": 7.2, "efficiency_of_an_ideal_solar_cell_0.5_μm_thick_by_direct_absorption_percent": 29.2}, "ground_state": {"method": "r²SCAN+rVV10", "program": "dft", "energy_above_hull_meV_per_atom": 7, "magnetic_order": "antiferromagnetic"}, "notes_on_the_results": {"notes": ["Every transition is moved up by 1.08 eV, which makes the least direct gap 1.54 eV, as in HSE06. That is also its band gap, to within 0.02 eV.", "The transition across r²SCAN+rVV10's least direct gap is forbidden or nearly so: its Kane energy 2|p|²/m is under 0.01 eV. No transition at that point up to 3.0 eV higher has a mean Kane energy of 1 eV. But absorption is strong just above that gap, so the transition across the least direct gap doesn't describe the edge.", "The polarisations' onsets lie close together: their spread, from where one reaches 1 per μm to where all do, is 0.01 eV.", "Up to 9 eV, the mean ε₂, smoothed by 0.1 eV, has peaks of 4.0 at 1.7 eV, 3.7 at 3.1 eV, 4.0 at 5.3 eV and 4.2 at 6.9 eV.", "Light of 589 nm lies above the direct gap, so the index there is the real part of a complex one, which we haven't tested and which can change fast with the wavelength. The mean index rises by 0.7088 from 656 to 486 nm, for an Abbe number of 1.7, which doesn't count, since the crystal absorbs at or near those wavelengths.", "Sunlight (AM1.5G) offers 28.2 mA/cm² above the band gap of 1.52 eV, of which a film 500 nm thick on a mirror, with no reflection at its front, absorbs 25.9. With only the radiative loss of a perfect absorber with that gap, a film's efficiency would be 29.2%. That is as uncertain as the absorption near the edge.", "The shift exceeds the gap that it corrects, so the strength of the absorption near the edge is uncertain. Where that absorption is strong, the index is uncertain too, even at long wavelengths. In a magnet one shift for all transitions is crude, and those within an ion's own shell, which colour many such crystals, are missing. If p, d or f levels of Os form a band edge, spin–orbit coupling mixes them, which can brighten a weak or forbidden transition, though not one that parity forbids.", "The remaining notes are on the crystal's structure and ground state.", "By the formula's charges, its Os has four 5d electrons, and in an octahedron spin–orbit coupling usually leaves such an ion with no moment (J = 0). So the real crystal may well have no moments on Os, and no order of them. In our tests K₂OsBr₆ and Ba₂YIrO₆ kept their moments even with the coupling, though both are really non-magnetic (Warzanowski et al., doi:10.1103/PhysRevB.108.125120, 2023; and Hammerath et al., arXiv:1707.06027, 2017)."]}, "run_times": {"this_property": ["HSE06 single point with band energies (36 atoms, 6 k-points, bands at 8 k-points, spin-polarised): 3.6 min on 32 vCPUs (Intel Xeon).", "r²SCAN+rVV10 single point with independent-particle optics (36 atoms, 48 k-points, 24-point k-mesh for the optics, 344 bands, k·p interpolation between the k-points, spin-polarised): 7.7 min on 16 vCPUs (Intel Xeon).", "r²SCAN+rVV10 single point with independent-particle optics (36 atoms, 48 k-points, 1 k-point for the optics, 65 empty bands, spin-polarised): 5.8 min on 16 vCPUs (Intel Xeon).", "Together these used 5.5 vCPU-hours."]}}